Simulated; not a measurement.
{"series": "Ions by the loss of F from MoMeFₙ, in the gas", "what_changes": "the number of F ligands, n", "about": "These values are gathered from the members' own records, and the series may have further members that aren't given here. A pair of members is compared in the methods that have both. The methods disagree on it if two put it in opposite orders, each by more than any stated margin, and it's otherwise too close to tell if one is within that margin. Signs are counted likewise. A percentage is null where the mean size is within the margin. Agreement between methods doesn't show that they're right.", "quantities": [{"quantity": "the threshold at 0 K of dissociative attachment, with the electron on what is lost, in eV", "methods_and_checks": ["A threshold is the least energy that an electron has to bring for the parts at rest, with no barrier or resonance calculated, and a negative one means that the step gives out energy. Single points in PySCF, in a triple-zeta basis with diffuse functions (quadruple zeta for CCSD(T)), on ωB97X-D3(BJ) structures, with a shared spin–orbit shift and, unless the value is vertical, zero-point energy. A member may never have been made. Each ion has the lowest form that any start reached. Other isomers weren't searched for, and may lie lower. Thresholds of attachment aren't checked against measurements."], "members": [{"member": "e⁻ + MoMeF → MoMe + F⁻", "ωB97M-V": 1.89, "PBE0-D3(BJ)": 1.81, "r²SCAN-D4": 1.9, "B2GP-PLYP-D3(BJ)": 1.82, "CCSD(T)": 1.81}, {"member": "e⁻ + MoMeF2 → MoMeF + F⁻", "ωB97M-V": 2.13, "PBE0-D3(BJ)": 2.1, "r²SCAN-D4": 2.16, "B2GP-PLYP-D3(BJ)": 2.09, "CCSD(T)": 2.1}, {"member": "e⁻ + MoMeF3 → MoMeF2 + F⁻", "ωB97M-V": 1.72, "PBE0-D3(BJ)": 1.75, "r²SCAN-D4": 1.94, "B2GP-PLYP-D3(BJ)": 1.73, "CCSD(T)": 1.71}, {"member": "e⁻ + MoMeF4 → MoMeF3 + F⁻", "ωB97M-V": 0.72, "PBE0-D3(BJ)": 0.78, "r²SCAN-D4": 1.09, "B2GP-PLYP-D3(BJ)": 0.74, "CCSD(T)": 0.76}, {"member": "e⁻ + MoMeF5 → MoMeF4 + F⁻", "ωB97M-V": -0.23, "PBE0-D3(BJ)": -0.09, "r²SCAN-D4": 0.35, "B2GP-PLYP-D3(BJ)": -0.14, "CCSD(T)": -0.14}], "agreement": {"margin": 0.05, "all methods": {"on_each_member's_sign": {"agree": 4, "disagree": 1}, "on_each_pair's_order": {"agree": 9, "disagree": 0, "too_close_to_tell": 1}}, "PBE0-D3(BJ) against ωB97M-V": {"on_each_member's_sign": {"agree": 5, "disagree": 0}, "on_each_pair's_order": {"agree": 10, "disagree": 0}, "mean_difference": 0.024, "mean_absolute_difference_as_percent_of_the_mean_size": 5.1, "mean_absolute_difference_in_changes_between_members_as_percent_of_their_mean_size": 9.0}, "r²SCAN-D4 against ωB97M-V": {"on_each_member's_sign": {"agree": 4, "disagree": 1}, "on_each_pair's_order": {"agree": 9, "disagree": 0, "too_close_to_tell": 1}, "mean_difference": 0.242, "mean_absolute_difference_as_percent_of_the_mean_size": 18.1, "mean_absolute_difference_in_changes_between_members_as_percent_of_their_mean_size": 25.1}, "B2GP-PLYP-D3(BJ) against ωB97M-V": {"on_each_member's_sign": {"agree": 5, "disagree": 0}, "on_each_pair's_order": {"agree": 10, "disagree": 0}, "mean_difference": 0.002, "mean_absolute_difference_as_percent_of_the_mean_size": 3.4, "mean_absolute_difference_in_changes_between_members_as_percent_of_their_mean_size": 6.5}, "CCSD(T) against ωB97M-V": {"on_each_member's_sign": {"agree": 5, "disagree": 0}, "on_each_pair's_order": {"agree": 10, "disagree": 0}, "mean_difference": 0.002, "mean_absolute_difference_as_percent_of_the_mean_size": 3.7, "mean_absolute_difference_in_changes_between_members_as_percent_of_their_mean_size": 7.0}}}, {"quantity": "the threshold at 0 K of dissociative ionisation, in eV", "methods_and_checks": ["A threshold is the least energy that an electron has to bring for the parts at rest, with no barrier or resonance calculated, and a negative one means that the step gives out energy. Single points in PySCF, in a triple-zeta basis with diffuse functions (quadruple zeta for CCSD(T)), on ωB97X-D3(BJ) structures, with a shared spin–orbit shift and, unless the value is vertical, zero-point energy. A member may never have been made. Each ion has the lowest form that any start reached. Other isomers weren't searched for, and may lie lower. The check that follows covers only the members that are marked as within it. On 16 measured thresholds of dissociative ionisation (of halomethanes, three hydrides and three carbonyls), ωB97M-V is off by a mean of 0.25 eV (2.1%), which passes the limit of 3% that was set beforehand, as do its trends."], "members": [{"member": "e⁻ + MoMeF → MoMe⁺ + F + 2 e⁻", "ωB97M-V": 12.38, "PBE0-D3(BJ)": 12.38, "r²SCAN-D4": 12.74, "B2GP-PLYP-D3(BJ)": 12.42, "CCSD(T)": 12.52}, {"member": "e⁻ + MoMeF2 → MoMeF⁺ + F + 2 e⁻", "ωB97M-V": 13.39, "PBE0-D3(BJ)": 13.35, "r²SCAN-D4": 13.59, "B2GP-PLYP-D3(BJ)": 13.46, "CCSD(T)": 13.55}, {"member": "e⁻ + MoMeF3 → MoMeF2⁺ + F + 2 e⁻", "ωB97M-V": 13.54, "PBE0-D3(BJ)": 13.44, "r²SCAN-D4": 13.52, "B2GP-PLYP-D3(BJ)": 13.51, "CCSD(T)": 13.54}, {"member": "e⁻ + MoMeF4 → MoMeF3⁺ + F + 2 e⁻", "ωB97M-V": 12.86, "PBE0-D3(BJ)": 12.74, "r²SCAN-D4": 12.9, "B2GP-PLYP-D3(BJ)": 12.84, "CCSD(T)": 12.92}, {"member": "e⁻ + MoMeF5 → MoMeF4⁺ + F + 2 e⁻", "note": "The triplet of MoMeF4⁺ lies too close to its singlet to be sure of its spin.", "ωB97M-V": 12.5, "PBE0-D3(BJ)": 12.4, "r²SCAN-D4": 12.61, "B2GP-PLYP-D3(BJ)": 12.45, "CCSD(T)": 12.51}], "agreement": {"margin": 0.05, "all methods": {"on_each_member's_sign": {"agree": 5, "disagree": 0}, "on_each_pair's_order": {"agree": 8, "disagree": 2}}, "PBE0-D3(BJ) against ωB97M-V": {"on_each_member's_sign": {"agree": 5, "disagree": 0}, "on_each_pair's_order": {"agree": 9, "disagree": 0, "too_close_to_tell": 1}, "mean_difference": -0.072, "mean_absolute_difference_as_percent_of_the_mean_size": 0.6, "mean_absolute_difference_in_changes_between_members_as_percent_of_their_mean_size": 9.3}, "r²SCAN-D4 against ωB97M-V": {"on_each_member's_sign": {"agree": 5, "disagree": 0}, "on_each_pair's_order": {"agree": 8, "disagree": 2}, "mean_difference": 0.138, "mean_absolute_difference_as_percent_of_the_mean_size": 1.1, "mean_absolute_difference_in_changes_between_members_as_percent_of_their_mean_size": 28.7}, "B2GP-PLYP-D3(BJ) against ωB97M-V": {"on_each_member's_sign": {"agree": 5, "disagree": 0}, "on_each_pair's_order": {"agree": 8, "disagree": 0, "too_close_to_tell": 2}, "mean_difference": 0.002, "mean_absolute_difference_as_percent_of_the_mean_size": 0.3, "mean_absolute_difference_in_changes_between_members_as_percent_of_their_mean_size": 9.7}, "CCSD(T) against ωB97M-V": {"on_each_member's_sign": {"agree": 5, "disagree": 0}, "on_each_pair's_order": {"agree": 8, "disagree": 0, "too_close_to_tell": 2}, "mean_difference": 0.074, "mean_absolute_difference_as_percent_of_the_mean_size": 0.6, "mean_absolute_difference_in_changes_between_members_as_percent_of_their_mean_size": 14.0}}}, {"quantity": "the threshold at 0 K of dissociative attachment, with the electron on what remains, in eV", "methods_and_checks": ["A threshold is the least energy that an electron has to bring for the parts at rest, with no barrier or resonance calculated, and a negative one means that the step gives out energy. Single points in PySCF, in a triple-zeta basis with diffuse functions (quadruple zeta for CCSD(T)), on ωB97X-D3(BJ) structures, with a shared spin–orbit shift and, unless the value is vertical, zero-point energy. A member may never have been made. Each ion has the lowest form that any start reached. Other isomers weren't searched for, and may lie lower. Thresholds of attachment aren't checked against measurements."], "members": [{"member": "e⁻ + MoMeF → MoMe⁻ + F", "note": "In the reference determinant of B2GP-PLYP-D3(BJ), MoMe⁻ is a mixture of spins (⟨S²⟩ is 6.60, against 6.00 for a pure quintet), which makes B2GP-PLYP-D3(BJ) less sure.", "ωB97M-V": 4.64, "PBE0-D3(BJ)": 4.68, "r²SCAN-D4": 4.83, "B2GP-PLYP-D3(BJ)": 4.72, "CCSD(T)": 4.52}, {"member": "e⁻ + MoMeF2 → MoMeF⁻ + F", "note": "The quartet of MoMeF⁻ lies too close to its sextet to be sure of its spin.", "ωB97M-V": 4.53, "PBE0-D3(BJ)": 4.36, "r²SCAN-D4": 4.57, "B2GP-PLYP-D3(BJ)": 4.49, "CCSD(T)": 4.37}, {"member": "e⁻ + MoMeF3 → MoMeF2⁻ + F", "ωB97M-V": 4.03, "PBE0-D3(BJ)": 3.96, "r²SCAN-D4": 4.24, "B2GP-PLYP-D3(BJ)": 4.04, "CCSD(T)": 3.94}, {"member": "e⁻ + MoMeF4 → MoMeF3⁻ + F", "ωB97M-V": 2.7, "PBE0-D3(BJ)": 2.76, "r²SCAN-D4": 3.23, "B2GP-PLYP-D3(BJ)": 2.81, "CCSD(T)": 2.73}, {"member": "e⁻ + MoMeF5 → MoMeF4⁻ + F", "note": "CCSD(T) is unsure, since its triples move it by 0.79 eV for this value.", "ωB97M-V": 0.27, "PBE0-D3(BJ)": 0.46, "r²SCAN-D4": 1.16, "B2GP-PLYP-D3(BJ)": 0.46, "CCSD(T)": 0.36}], "agreement": {"margin": 0.05, "all methods": {"on_each_member's_sign": {"agree": 5, "disagree": 0}, "on_each_pair's_order": {"agree": 10, "disagree": 0}}, "PBE0-D3(BJ) against ωB97M-V": {"on_each_member's_sign": {"agree": 5, "disagree": 0}, "on_each_pair's_order": {"agree": 10, "disagree": 0}, "mean_difference": 0.01, "mean_absolute_difference_as_percent_of_the_mean_size": 3.3, "mean_absolute_difference_in_changes_between_members_as_percent_of_their_mean_size": 8.0}, "r²SCAN-D4 against ωB97M-V": {"on_each_member's_sign": {"agree": 5, "disagree": 0}, "on_each_pair's_order": {"agree": 10, "disagree": 0}, "mean_difference": 0.372, "mean_absolute_difference_as_percent_of_the_mean_size": 11.5, "mean_absolute_difference_in_changes_between_members_as_percent_of_their_mean_size": 19.3}, "B2GP-PLYP-D3(BJ) against ωB97M-V": {"on_each_member's_sign": {"agree": 5, "disagree": 0}, "on_each_pair's_order": {"agree": 10, "disagree": 0}, "mean_difference": 0.07, "mean_absolute_difference_as_percent_of_the_mean_size": 2.7, "mean_absolute_difference_in_changes_between_members_as_percent_of_their_mean_size": 5.3}, "CCSD(T) against ωB97M-V": {"on_each_member's_sign": {"agree": 5, "disagree": 0}, "on_each_pair's_order": {"agree": 10, "disagree": 0}, "mean_difference": -0.05, "mean_absolute_difference_as_percent_of_the_mean_size": 3.0, "mean_absolute_difference_in_changes_between_members_as_percent_of_their_mean_size": 6.1}}}]}